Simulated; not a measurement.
{"title": "The residual resistivity of CoSi2 (fluorite) with Zn on sites of Co, 2.9 for each 100 of all its sites, which is 9% of its Co sites", "composition, at.%": {"Co": 30.4, "Si": 66.7, "Zn": 2.9}, "the perfect crystal": "CoSi2 (fluorite), Fm-3m (225)", "series": ["The residual resistivity of CoSi2 (fluorite) with Zn on sites of Co", "The residual resistivity of CoSi2 (fluorite) with defects, about 3 for each 100 of all the crystal's sites", "The residual resistivity of silicides with Zn on sites of the other element, about 3 for each 100 of all the crystal's sites"], "method": "The Kubo–Greenwood formula, summed by our own script on the levels and velocities of plane-wave PAW DFT in VASP 6.6.1, in r²SCAN, PBEsol and LDA, all on structures that PBEsol relaxed at 400 eV on 2×2×2 k-points. Each method has one self-consistent run on each cell, on 8 other inequivalent k-points, at 400 eV, with a Gaussian smearing of 0.1 eV and the PBE PAW datasets Si, Co and Zn. These cells have no spin, since PBEsol, begun with parallel moments, had kept none over 0.15 μB by the end of its relaxation, though its iterations can lose weak ones. A periodic cell conducts perfectly by itself, so each one's conductivity, as a mean over directions, was summed with an added scattering rate η of 0.1 to 0.5 eV (a Lorentzian's half width), and fitted to 1/(ρ + aη) + cη. The result is the cells' mean ρ, and the extrapolation is our own. The atoms are at rest, so it leaves out phonons, as well as grain boundaries, surfaces, spin–orbit coupling and localisation beyond the cell.", "structures found by": "Three supercells of different shapes each had 69 Co and 138 Si sites. In each, 6 random Co atoms were replaced by Zn. Each cell was shaken and relaxed on the learned potential PET-MAD, and PBEsol then relaxed its atoms and its cell. The disorder is frozen in, and wasn't annealed. We didn't calculate whether the crystal would hold so much, or would hold it in this form, so a real film may instead have other defects, clusters or a second phase.", "our tests": "We compared about 680 of our results with about 3 defects for each 100 sites, in PBEsol, with the dilute limit by another method and program, which they needn't match exactly. In hosts with ample carriers, about 530 defects with no spin gave a median of 0.99 times that limit, with four fifths between 0.78 and 1.22 times, and all between 0.3 and 2.5. Another 70 weak scatterers, whose limit is under 5 µΩ·cm, gave 0.8 to 2.3 times, and 34 that were run with spin 0.2 to 1.9. In semimetals and other hosts with few carriers, 46 gave 0.1 to 3.3 times. That leaves out the cases that we call unresolved and ten whose guests lay in another place, and no larger amount was compared. The functionals share these errors, so their spread is no bound on them.", "lab check": "This method narrowly passed its lab check on crystals. r²SCAN (or PBEsol, for three with moments) was off by a factor of 1.32 on average, where our limit for passing is 1.35, against the measured residual resistivities of 21 crystals with 2 to 26% of vacancies or solutes. It gave 0.6 to 1.3 times the measured value, but 3.5 times for one nitride whose perfect crystal is unstable. It put in the right order all ten pairs that differ only in amount, and whose measured values differ by over 20%. None had interstitials or exchanged atoms, and none was of NiAl, TiN, Ru, Mo, Rh or Ir.", "doubts": ["Some of these results are doubtful; see the notes after them."], "results": {"r²SCAN": {"the residual resistivity, in µΩ·cm": 7.8, "the same from each cell alone, µΩ·cm": [7.3, 7.8, 8.3], "the same from η of 0.2 to 0.6 eV, µΩ·cm": 10.4, "the same for the perfect crystal, which should give zero, µΩ·cm": 0.3, "states at the Fermi level, per eV and atom": 0.25, "the perfect crystal's states there": 0.31}, "PBEsol": {"the residual resistivity, in µΩ·cm": 7.8, "the same from each cell alone, µΩ·cm": [6.9, 8.2, 8.3], "the same from η of 0.2 to 0.6 eV, µΩ·cm": 10.5, "the same for the perfect crystal, which should give zero, µΩ·cm": 0.4, "states at the Fermi level, per eV and atom": 0.26, "the perfect crystal's states there": 0.34}, "LDA": {"the residual resistivity, in µΩ·cm": 7.8, "the same from each cell alone, µΩ·cm": [6.9, 8.1, 8.4], "the same from η of 0.2 to 0.6 eV, µΩ·cm": 10.5, "the same for the perfect crystal, which should give zero, µΩ·cm": 0.4, "states at the Fermi level, per eV and atom": 0.26, "the perfect crystal's states there": 0.34}}, "the methods' range, as % of their mean": 0, "the resistivity over the number of defects for each 100 of all the sites, µΩ·cm": {"r²SCAN": 2.7, "PBEsol": 2.7, "LDA": 2.7}, "each element's rough share of the states at the Fermi level within the atoms' spheres, in r²SCAN, %": {"Co": 74, "Si": 24, "Zn": 2}, "the relaxed cells, in PBEsol": {"density, g/cm³": 5.04, "the perfect crystal's density, g/cm³": 5.09, "swelling over the perfect crystal with as many sites, % by volume (unsure by 0.5 points or more)": 1.6, "the largest principal strain of any cell against the perfect crystal, at equal volumes, % (unsure by up to 2 points)": 0.2, "rms move of the atoms from their sites, Å": 0.07, "shortest and typical distance from an atom of the first element to the nearest of the second, Å": {"Zn–Zn": [3.79, 3.82], "Zn–Co": [3.73, 3.75], "Zn–Si": [2.4, 2.4], "Co–Co": [3.75, 3.76], "Co–Si": [2.23, 2.27], "Si–Si": [2.54, 2.61]}}, "the first cell": {"vectors, Å": [[5.357, -8.03, 8.03], [-10.677, -8.011, -2.682], [8.0, -8.019, -10.672]], "atoms, Å": [["Si", 1.37, -14.61, -9.25], ["Si", 3.99, -11.99, -6.65], ["Si", 4.0, -12.0, -9.3], ["Si", 6.63, -9.34, -6.65], ["Si", 6.64, -9.36, -9.31], ["Si", -1.44, -14.6, -9.24], ["Si", 1.31, -17.35, -6.63], ["Si", 3.92, -14.61, -3.9], ["Si", 3.93, -14.62, -6.69], ["Si", 6.66, -12.0, -3.98], ["Si", 6.66, -12.01, -6.64], ["Si", -1.35, -17.37, -6.64], ["Si", -1.43, -17.46, -9.24], ["Si", 1.3, -14.68, -6.63], ["Si", 3.93, -17.45, -3.89], ["Si", 6.68, -14.69, -1.29], ["Si", 6.75, -14.62, -3.89], ["Si", 9.34, -12.02, -1.3], ["Si", 9.32, -12.04, -3.97], ["Si", 1.31, -17.36, -3.98], ["Si", 6.69, -17.38, -1.28], ["Si", 3.99, -6.67, -6.67], ["Si", 9.35, -14.71, -1.29], ["Si", 1.33, -20.04, -1.31], ["Si", 1.33, -20.05, -3.95], ["Si", 4.01, -17.37, -1.29], ["Si", -1.34, -12.0, -9.33], ["Si", 1.33, -9.34, -6.67], ["Si", -1.34, -14.7, -6.64], ["Si", 1.33, -12.02, -4.0], ["Si", 1.34, -12.02, -6.66], ["Si", 4.0, -9.35, -4.0], ["Si", 4.0, -9.36, -6.66], ["Si", -4.01, -14.69, -6.68], ["Si", -4.04, -14.7, -9.33], ["Si", -1.35, -12.01, -6.67], ["Si", 1.32, -14.71, -3.99], ["Si", 4.01, -12.02, -1.33], ["Si", 4.01, -12.01, -3.98], ["Si", 6.67, -9.35, -1.33], ["Si", 6.67, -9.36, -3.98], ["Si", -1.34, -14.69, -4.0], ["Si", 1.35, -17.39, -1.32], ["Si", 4.02, -14.7, 1.32], ["Si", 4.02, -14.71, -1.3], ["Si", 6.68, -12.03, 1.34], ["Si", 6.69, -12.04, -1.31], ["Si", -1.33, -17.37, -1.36], ["Si", -1.33, -17.39, -3.99], ["Si", 1.34, -14.69, -1.33], ["Si", 6.7, -14.72, 1.36], ["Si", -6.67, -12.04, -6.7], ["Si", 9.36, -12.05, 1.36], ["Si", -3.99, -9.35, -6.7], ["Si", -4.0, -12.04, -6.68], ["Si", -1.32, -9.38, -4.04], ["Si", -1.32, -9.37, -6.68], ["Si", 1.37, -6.68, -4.02], ["Si", -1.32, -12.05, -4.01], ["Si", 1.37, -9.36, -1.34], ["Si", 1.36, -9.37, -4.01], ["Si", 4.02, -6.69, -1.34], ["Si", 4.02, -6.7, -4.0], ["Si", -4.0, -12.03, -4.03], ["Si", -1.32, -14.72, -1.36], ["Si", 1.36, -12.03, 1.31], ["Si", 1.36, -12.04, -1.34], ["Si", 4.02, -9.37, 1.33], ["Si", 4.03, -9.37, -1.33], ["Si", -3.99, -14.71, -1.39], ["Si", -3.99, -14.71, -4.02], ["Si", -1.32, -12.05, -1.35], ["Si", 1.38, -14.71, 1.31], ["Si", 4.1, -11.97, 3.93], ["Si", 4.03, -12.04, 1.32], ["Si", 6.61, -9.46, 3.92], ["Si", 6.69, -9.38, 1.31], ["Si", -1.22, -14.64, 1.25], ["Si", 1.37, -4.04, -4.01], ["Si", -6.6, -9.45, -3.97], ["Si", -1.22, -17.48, 1.24], ["Si", -4.05, -6.76, -4.11], ["Si", -3.97, -9.39, -4.04], ["Si", -1.16, -6.68, -1.36], ["Si", -1.24, -6.77, -4.11], ["Si", 1.36, -4.04, -1.34], ["Si", -3.99, -12.06, -1.37], ["Si", -1.23, -9.43, 1.39], ["Si", -1.22, -9.46, -1.43], ["Si", 1.37, -6.69, 1.33], ["Si", 1.4, -6.7, -1.34], ["Si", -6.67, -12.05, -1.37], ["Si", -6.66, -12.06, -4.02], ["Si", -4.05, -9.45, -1.42], ["Si", -1.29, -12.03, 1.33], ["Si", 1.37, -9.34, 4.01], ["Si", 1.38, -9.36, 1.33], ["Si", 3.93, -6.76, 3.92], ["Si", 4.02, -6.7, 1.31], ["Si", -3.91, -11.96, 1.26], ["Si", -1.26, -14.65, 4.06], ["Si", -4.08, -3.91, -1.26], ["Si", 1.28, -11.95, 3.93], ["Si", 4.0, -9.36, 6.69], ["Si", 4.0, -9.37, 4.01], ["Si", -4.0, -14.72, 4.12], ["Si", -3.99, -14.71, 1.18], ["Si", -1.32, -12.03, 4.02], ["Si", 1.26, -1.43, -1.28], ["Si", -6.66, -6.62, -1.38], ["Si", -6.64, -9.43, -1.38], ["Si", 3.96, -14.62, -9.27], ["Si", -4.12, -6.67, -1.35], ["Si", 6.67, -12.01, -9.31], ["Si", -1.25, -3.93, -1.26], ["Si", -9.42, -9.44, -1.39], ["Si", -4.05, -9.39, 1.39], ["Si", 6.74, -14.63, -6.7], ["Si", -1.25, -6.6, 1.41], ["Si", 9.31, -12.05, -6.65], ["Si", 1.34, -4.03, 1.35], ["Si", 1.37, -17.42, -9.25], ["Si", 4.07, -19.97, -6.58], ["Si", 6.76, -17.44, -3.89], ["Si", -1.25, -9.41, 3.97], ["Si", 9.34, -14.69, -3.97], ["Si", 1.34, -6.68, 4.02], ["Si", 1.24, -19.97, -6.56], ["Si", -6.76, -11.97, 1.25], ["Si", 3.93, -17.41, -6.7], ["Si", 6.66, -20.04, -3.97], ["Si", 3.98, -9.34, -9.33], ["Si", 9.37, -17.36, -3.97], ["Si", 11.98, -14.7, -1.27], ["Si", 11.93, -14.78, -3.89], ["Si", 3.99, -20.04, -3.95], ["Si", -1.43, -14.62, -12.03], ["Si", 1.32, -11.99, -9.32], ["Co", 2.66, -13.37, -10.67], ["Co", 5.33, -10.7, -10.66], ["Co", 0.0, -18.72, -7.99], ["Co", 2.67, -16.02, -8.0], ["Co", 5.34, -13.37, -7.99], ["Co", 8.0, -10.69, -7.98], ["Co", 2.67, -18.71, -5.32], ["Co", 8.0, -13.37, -5.31], ["Co", 5.35, -18.71, -2.64], ["Co", 8.01, -16.04, -2.64], ["Co", 10.68, -13.37, -2.63], ["Co", -2.69, -13.36, -10.66], ["Co", -2.67, -16.04, -8.0], ["Co", -0.01, -13.35, -8.0], ["Co", 2.66, -10.68, -7.99], ["Co", 5.32, -8.02, -8.0], ["Co", 0.0, -16.03, -5.32], ["Co", 2.67, -13.36, -5.32], ["Co", 5.33, -10.69, -5.32], ["Co", 0.0, -18.71, -2.65], ["Co", 2.68, -16.04, -2.65], ["Co", 5.35, -13.37, -2.65], ["Co", 8.01, -10.7, -2.64], ["Co", 5.36, -16.04, 0.02], ["Co", 8.02, -13.37, 0.03], ["Co", -5.34, -13.36, -8.01], ["Co", -2.68, -10.68, -8.01], ["Co", -2.67, -13.36, -5.34], ["Co", 0.01, -10.7, -5.34], ["Co", 2.67, -8.02, -5.34], ["Co", -2.66, -16.04, -2.68], ["Co", 0.01, -13.37, -2.67], ["Co", 2.68, -10.69, -2.67], ["Co", 5.34, -8.03, -2.67], ["Co", 0.02, -16.04, 0.0], ["Co", 2.69, -13.37, 0.0], ["Co", 5.35, -10.7, 0.0], ["Co", 5.36, -13.38, 2.68], ["Co", 8.03, -10.71, 2.68], ["Co", -5.34, -10.69, -5.36], ["Co", -2.66, -8.02, -5.35], ["Co", -5.33, -13.37, -2.69], ["Co", -2.66, -10.7, -2.68], ["Co", 0.02, -8.02, -2.68], ["Co", 2.68, -5.35, -2.68], ["Co", -2.66, -13.37, 0.0], ["Co", 0.02, -10.69, -0.01], ["Co", 2.69, -8.03, 0.0], ["Co", 0.02, -13.38, 2.68], ["Co", 2.69, -10.71, 2.68], ["Co", 5.35, -8.03, 2.67], ["Co", 5.36, -10.71, 5.35], ["Co", -8.01, -10.68, -2.68], ["Co", -5.35, -8.02, -2.68], ["Co", -5.33, -10.69, 0.0], ["Co", 0.01, -5.35, 0.0], ["Co", -2.66, -10.68, 2.68], ["Co", 0.0, -8.02, 2.67], ["Co", 2.68, -5.35, 2.67], ["Co", -2.67, -13.37, 5.35], ["Co", 0.02, -10.69, 5.36], ["Co", 2.69, -8.01, 5.36], ["Co", 8.0, -8.02, -10.66], ["Zn", -0.03, -16.04, -10.64], ["Zn", 5.34, -16.03, -5.29], ["Zn", -2.64, -16.07, 2.65], ["Zn", -2.66, -5.33, -2.69], ["Zn", -2.64, -8.02, -0.02], ["Zn", -5.34, -13.36, 2.67]]}, "notes_on_the_results": {"doubts": ["In r²SCAN, PBEsol and LDA a higher range of η moves the value by over 20%."]}, "run_times": ["relaxations with the learned potential PET-MAD, and not DFT, 4 runs (207 atoms): 26 to 48 s each on 4 vCPUs (AMD EPYC, Intel Xeon).", "PBEsol test for moments, in VASP, 4 runs (207 atoms): 1,187 to 2,095 s each on 32 vCPUs (AMD EPYC).", "PBEsol relaxation, in VASP, 4 runs (207 atoms): 724 to 2,844 s each on 32 vCPUs (AMD EPYC, Intel Xeon).", "r²SCAN single point with optical matrix elements, in VASP, 6 runs (207 atoms): 1,661 to 3,815 s each on 32 vCPUs (AMD EPYC, Intel Xeon).", "PBEsol single point with optical matrix elements, in VASP, 6 runs (207 atoms): 1,045 to 3,724 s each on 32 vCPUs (AMD EPYC, Intel Xeon).", "LDA single point with optical matrix elements, in VASP, 6 runs (207 atoms): 1,152 to 2,054 s each on 32 vCPUs (AMD EPYC, Intel Xeon)."]}